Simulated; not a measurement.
{"formula": "Pr2(HPO3)3·H2O", "space_group": "P2_1/c", "property": "point defect", "of": {"defect": "O vacancy", "site": ["O", "4e", 0.3447, 0.1165, 0.7973]}, "method": {"name": "HSE06 supercell at one k-point, with the atoms held where r²SCAN left them after a search in PBEsol, and corrected for its size", "program": "VASP 6.6.1, with our DFT code for the band gap and the permittivities, and pydefect 0.10.1 for the correction", "known_error": "Seven anion vacancies' levels were 0.5 eV from measured ones on average."}, "notes": ["The remaining notes are on the crystal's structure and ground state.", "Pr is calculated as trivalent, with its 4f electrons held in the core, so their moment and levels are left out. Its PAW file is pslibrary's, regenerated with an added f projector that was set by agreement with VASP.", "The gap in r²SCAN is usually too narrow, but the 4f levels that are left out, above all Pr's and Tb's, can really lie inside a wide gap, and make the real one narrower still."], "caution": "Some of these results are doubtful; see the notes after them.", "structure": {"cell": {"a": 9.634, "b": 8.048, "c": 13.611, "beta": 113.51}, "sites": [["Pr", "4e", 0.0903, 0.2129, 0.4619], ["Pr", "4e", 0.317, 0.0791, 0.2676], ["H", "4e", 0.1439, 0.7453, 0.3339], ["H", "4e", 0.2784, 0.0713, 0.8298], ["H", "4e", 0.3053, 0.7294, 0.5213], ["H", "4e", 0.3603, 0.0307, 0.7515], ["H", "4e", 0.5026, 0.6077, 0.4794], ["P", "4e", 0.0446, 0.6159, 0.3289], ["P", "4e", 0.2678, 0.6953, 0.1001], ["P", "4e", 0.4447, 0.2489, 0.0542], ["O", "4e", 0.0571, 0.1682, 0.1142], ["O", "4e", 0.0609, 0.0885, 0.2895], ["O", "4e", 0.1398, 0.0362, 0.8797], ["O", "4e", 0.1444, 0.5641, 0.0446], ["O", "4e", 0.1924, 0.6718, 0.6435], ["O", "4e", 0.3362, 0.1894, 0.1052], ["O", "4e", 0.3447, 0.1165, 0.7973], ["O", "4e", 0.3431, 0.1557, 0.4529], ["O", "4e", 0.4115, 0.6185, 0.181], ["O", "4e", 0.4179, 0.6597, 0.8707]], "relaxed_in": "r²SCAN", "starting_structure": "a measured one from the Crystallography Open Database"}, "values": {"host_band_gap_eV": 7.43, "stable_charges": null, "transition_levels": [{"charges": "+2/0", "above_valence_band_eV": 2.94, "below_conduction_band_eV": 4.48}, {"charges": "0/-2", "above_valence_band_eV": null, "below_conduction_band_eV": null}]}, "ground_state": {"method": "r²SCAN", "program": "our DFT code", "energy_above_hull_meV_per_atom": 29, "magnetic_order_without_4f_moments": "none"}, "notes_on_the_results": {"notes": ["Charges from +2 to −2 were calculated, in a supercell of 160 atoms whose images lie 12.6 Å apart. There, at one mean-value k-point, away from Γ, VASP relaxed 17 defect structures with PBEsol, and then, with r²SCAN, the best at each charge that the defect held. A relaxation stops, often at its first step in the second functional, once it is predicted to gain under 4 meV more in the first or 8 meV in the second, and that gain is counted. One that runs out of steps may have up to 50 meV left. The size correction (after Kumagai and Oba) uses a static permittivity of 6.5 to 7.5 by axis. Of three sites it is on the one that is lowest at a charge of +2, by 0.73 and 1.67 eV in PBEsol. Its other charges were started only there, and on another site its levels may differ. Of the ten sites that O has, only three were calculated.", "VASP then ran HSE06 on five of the defect's structures and on the perfect cell, with the atoms held. Those are the states that were stable in r²SCAN or might become so, and the hybrid hasn't tested any other charge. The valence-band top is the perfect cell's highest level, moved by r²SCAN's step from its k-point to the true top, and the gap of 7.4 eV is HSE06's by our DFT code. The 4f electrons of Pr are held in the core, so any band edge, level or trapping that they would bring is left out.", "The study in r²SCAN has these doubts. At a charge of −2, but for the move of the conduction-band bottom to HSE06's, electrons are bound hardly more deeply than in the perfect crystal, if at all, and may lie on the host. So that charge isn't counted. Whether a charge more negative than 0 is stable isn't known, since that turns on an energy that this method can't give. The hybrid ran only on its structures, so a level beside a charge of −2 isn't settled here either.", "As the Fermi level rises through the gap, the defect's charge seems to go from +2 to 0, then −2. (+2/0) lies 2.94 eV above the valence-band top and 4.48 eV below the conduction-band bottom. It takes more than one electron at once (negative U), and there the charge +1 lies 1.97 eV higher. (0/−2) isn't settled, and came out 6.13 eV above the valence-band top and 1.30 eV below the conduction-band bottom. It takes more than one electron at once (negative U), and there the charge −1 lies 0.55 eV higher.", "Counting from the valence-band top, the study from r²SCAN's energies, in the same gap, has (+2/0) at 2.82 eV; (0/−2) at 6.05 eV. Not all of that study's levels are settled.", "At a charge of +2, one H atom nearby moves 2.1 Å away from the site, and then has 1 O at 1.10 Å, while one other H atom moves 1.1 Å away from the site. At a charge of 0, its 2 nearest H (at first 0.98 Å away) move about 0.55 Å inwards. At a charge of −2, one H atom nearby moves 2.2 Å, into the empty site, and then has 2 Pr at 2.31 Å, 3 O at 2.49 to 2.67 Å and 1 H at 2.76 Å, while one other H atom moves 1.4 Å.", "At a charge of −2 it has in effect become H on O's site beside a vacancy of H. No barrier to that change was calculated, so a plain vacancy may persist, with other levels. Only the nearest neighbours are listed, so longer bonds may be left out.", "HSE06 often makes so wide a gap too narrow, by a few tenths of an eV or, in the widest, by over 2 eV, so levels may lie further from one edge or both than is given, and one just inside the true gap may be missed."]}, "run_times": {"this_property": ["Our DFT code, r²SCAN single point (80 atoms, 12 k-points): 16 s on 16 vCPUs (Intel Xeon).", "Our DFT code, HSE06 single point with band energies (80 atoms, 9 k-points, bands at 2 k-points): 4.7 min on 32 vCPUs (Intel Xeon).", "Our DFT code, r²SCAN single point with band energies (80 atoms, 24 k-points, bands at 4 k-points): 43 s on 16 vCPUs (Intel Xeon).", "Our DFT code, r²SCAN DFPT Γ-point phonons, permittivity and Born charges with their ground state (80 atoms, 12 k-points): 75 min on 16 vCPUs (AMD EPYC).", "pydefect, finite-size charge corrections, 20 runs: 2 to 4 s each on 4 vCPUs (AMD EPYC), summing to 55 s.", "Its runs, timed or not, include those on the perfect crystal, and the semilocal search for the defect's structures."]}}